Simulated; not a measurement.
{"formula": "Li2SrGeS4", "space_group": "I-42m", "property": "point defect", "of": {"defect": "Na on Sr's site"}, "method": {"name": "r²SCAN supercell at one k-point, searched from several starting structures in PBEsol, corrected for its size, and set against HSE06's band edges", "program": "VASP 6.6.1, with our DFT code for the band edges and the permittivity, and pydefect 0.10.1 for the correction", "known_error": "Twenty-four acceptors' levels were 0.26 eV from measured ones on average, and mostly too deep, and localised holes were up to 0.8 eV too deep; formation energies were 0.5 eV off for Schottky and Frenkel pairs, nearly all in halides, and a like calculation of neutral oxygen vacancies was 0.8 eV off."}, "notes": ["Charges from +3 to −1 were calculated, in a supercell of 48 atoms whose images lie 10.2 Å apart. There, at one mean-value k-point, away from Γ, VASP relaxed 16 defect structures with PBEsol, and then, with r²SCAN, the best at each charge that the defect held. A relaxation stops, often at its first step in the second functional, once it is predicted to gain under 4 meV more in the first or 8 meV in the second, and that gain is counted. One that runs out of steps may have up to 50 meV left. The size correction (after Kumagai and Oba) uses a static permittivity of 8.7 to 9.9 by axis.", "The remaining notes are on the crystal's structure and ground state.", "The gap in r²SCAN is typically 20 to 30% too narrow, by our tests."], "caution": "Some of these results are doubtful; see the notes after them.", "values": {"host_band_gap_eV": 3.25, "stable_charges": [1, 0, -1], "transition_levels": [{"charges": "+1/0", "above_valence_band_eV": null, "below_conduction_band_eV": null}, {"charges": "0/-1", "above_valence_band_eV": 0.41, "below_conduction_band_eV": 2.83, "kind": "hole localised at the defect"}], "formation_energy_with_fermi_level_at_valence_band_top_eV": {"+1": 1.02, "0": 1.06, "-1": 1.47}, "formation_energy_with_fermi_level_in_mid_gap_eV": -0.15, "growth_for_these_energies": {"favours_the_defect": "most", "chemical_potentials_from_elements_at_0_K_eV": {"Na": -2.26, "Sr": -5.29}, "in_equilibrium_with": ["elemental S", "solid Li₄GeS₄ from the Materials Project", "solid Na₂GeS₃ from the Materials Project"]}, "unpaired_electrons": {"+1": 0, "0": 1, "-1": 0}, "capture_of_a_carrier": {"charge_before": 0, "captures": "electron", "zero_phonon_line_eV": 2.84, "relaxation_energy_eV": 0.73, "mean_phonon_energy_meV": 33, "huang_rhys_factor": 22.3, "classical_barrier_to_nonradiative_capture_eV": 1.52, "emission_peak_if_radiative_eV": 2.11, "emission_width_at_300_K_eV": 0.49}}, "structure": {"cell": {"a": 6.56, "c": 7.822}, "sites": [["Li", "4d", 0, 0.5, 0.25], ["Sr", "2a", 0, 0, 0], ["Ge", "2b", 0, 0, 0.5], ["S", "8i", 0.1959, 0.1959, 0.3379]], "relaxed_in": "r²SCAN", "starting_structure": "a measured one from the Crystallography Open Database"}, "ground_state": {"method": "r²SCAN", "program": "our DFT code", "energy_above_hull_meV_per_atom": 0, "magnetic_order": "none"}, "notes_on_the_results": {"notes": ["Aligned by the mean electrostatic potential, HSE06's valence-band top lies 0.44 eV below r²SCAN's, and its conduction-band bottom 0.23 eV above r²SCAN's, whose gap is 2.58 eV with the supercell's settings. Unless it is said below, a deep level stays put while those edges move, so its depth changes by that edge's shift.", "The level (+1/0) isn't settled, since if the localised hole comes out too deep, it comes out too near the valence band. The crossing (+1/−1) doesn't depend on that, and lies 0.22 eV above the valence-band top. At the level (0/−1) the hole is localised on a pair of S that were 3.61 Å apart. Its energy is taken from the orbital that it empties, in the distorted cell with that orbital filled, since r²SCAN would spread it out, and moves with the valence-band top from r²SCAN to HSE06.", "At a charge of −1, it has 8 S at 3.09 to 3.32 Å and 3 Li at 3.74 Å, where Sr had 8 S at 3.09 to 3.21 Å and 3 Li at 3.82 Å. At a charge of +1, it has 7 S at 2.92 to 3.22 Å and 3 Li at 3.39 to 3.54 Å, where Sr had 8 S at 3.09 to 3.21 Å (of which 1 S is now 3.80 Å away), and lies 0.4 Å off the site, and one S atom has moved 0.9 Å towards the defect's site, and two S have formed a bond of 2.11 Å. At a charge of 0 the defect has the localised hole. It is shared by two S, which close from 3.61 to 3.28 Å and hold 44% and 32% of its orbital.", "At a charge of 0 the defect can capture an electron from the conduction-band bottom, which frees 2.84 eV. The atoms then move, by 3.1 amu^½ Å in mass-weighted distance, and give 0.73 eV to phonons, so the emission peaks at 2.11 eV. Of that relaxation, 0.22 eV is the correction for the cell's size, mostly for the ions' polarisation beyond it. The motion and its forces are only those within the cell. By the forces that set off that motion, the phonons' mean energy is 33 meV, and so the Huang–Rhys factor is 22. That makes the band 0.36 eV wide at half its height in the cold, and 0.49 eV at 300 K. The two states' parabolas cross 1.5 eV up, which is the classical barrier to capture without light. Any error in HSE06's gap passes into these energies. Stiff modes rule the phonons' mean energy, so the Huang–Rhys factor is a lower bound. In our tests in GaN, this method's emission peaks were 0.15 to 0.9 eV too low.", "These numbers aren't settled, and are only for information. Counted from the valence-band top, the runs put the level (+1/0) at 0.04 eV.", "With the Fermi level less than 1.78 eV below the conduction-band bottom its energy is below zero, so it would form until it had pushed the Fermi level back.", "The charge 0 is stable by only 0.19 eV, which is within this method's error, so it may not be stable at all. This Na has no valence electron left to give once the defect's charge is −1, so at +1 the further holes are on the host's atoms. Only the nearest neighbours are listed, so longer bonds may be left out. HSE06 often makes so wide a gap too narrow, by a few tenths of an eV or, in the widest, by over 2 eV, so levels may lie further from one edge or both than is given, and one just inside the true gap may be missed. The edges' error also passes into the formation energies of charged states, and of those with a shallow or localised carrier."]}, "run_times": {"this_property": ["Our DFT code, r²SCAN single point (8 atoms, 75 k-points): 6 s on 4 vCPUs (Intel Xeon).", "Our DFT code, HSE06 single point with band energies (8 atoms, 75 k-points, bands at 3 k-points): 24 s on 16 vCPUs (AMD EPYC).", "Our DFT code, r²SCAN single point with band energies (8 atoms, 5×5×5 k-mesh, bands at 4 k-points): 5 s on 4 vCPUs (Intel Xeon).", "Our DFT code, r²SCAN DFPT Γ-point phonons, permittivity and Born charges with their ground state (8 atoms, 5×5×5 k-mesh, further k-points of its own for the field's response): 18 s on 16 vCPUs (AMD EPYC).", "pydefect, finite-size charge corrections, 25 runs: 1 to 3 s each on 4 vCPUs (AMD EPYC), summing to 47 s.", "Its runs, timed or not, include those on the perfect crystal, and any on an element, but not those behind its hull of competing phases."]}}